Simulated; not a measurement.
{"formula": "La2MgNiO6", "space_group": "R-3", "property": "lattice thermal conductivity", "of": {"temperature_K": 600}, "method": {"name": "the phonons' Boltzmann equation with three-phonon, four-phonon and isotope scattering, and wave-like tunnelling between branches, on forces from r²SCAN+U", "program": "The DFT code, phono3py 4.13 and FourPhonon 1.3, with our own scripts for the force constants", "known_error": "In our test of r²SCAN near 300 K on 7 crystals with such strongly damped phonons, it was typically a factor of 1.4 from the measured value, and mostly too low."}, "notes": ["The crystal is taken as perfectly ordered, and any mixing of its elements on one kind of site, as in a solid solution, would usually lower the conductivity, and greatly if their masses differ widely.", "The conductivity is a mean over directions, for the perfect lattice as it is at 0 K, whether or not that survives to this temperature.", "The force constants were fitted to the forces in 142 randomly displaced supercells, with Born charges found by perturbation theory with r²SCAN+U.", "The strongest bonds set the cubic forces' share, which says little of a loosely held atom.", "The carriers' medians are weighted by the heat that each mode carries, and that of the free path needn't be the product of the other two. These medians follow whichever modes still carry the heat, so more scattering can raise them.", "Branches are counted from the lowest at each wavevector.", "The phonons' mesh has 1,215 wavevectors, and a listed mode's share of the heat is that of all its equivalent wavevectors together. The modes nearest Γ also stand for the longer waves that the mesh misses, so their shares, and those of the lowest frequencies, depend on the mesh. The four-phonon rates are sampled at random, so the lifetime and share of a mode that is scattered mostly that way can be far off.", "Tunnelling between branches is in the conductivity, and is left out of the shares of the heat and of the medians.", "Wavevectors q are in the reciprocal axes of the conventional cell.", "The remaining notes are on the crystal's structure and ground state.", "In a compound of low-spin Fe, Co or Ni without moments, the gap in r²SCAN+U can be too wide as well as too narrow."], "caution": "Some of these results are doubtful; see the notes after them.", "values": {"conductivity_W_per_m_K": 1.8, "conductivity_by_axis_W_per_m_K": {"a": 1.7, "b": 1.7, "c": 1.9}, "isotopically_pure_conductivity_W_per_m_K": 1.8, "conductivity_in_100_nm_grains_W_per_m_K": 1.7, "conductivity_by_axis_within_one_100_nm_grain_W_per_m_K": {"a": 1.6, "b": 1.6, "c": 1.9}, "frequency_below_which_heat_is_carried_in_100_nm_grains_cm-1": {"50%": 109, "90%": 426}, "percent_of_heat_by_the_lowest_three_branches_in_100_nm_grains": 50, "lattice_thermal_diffusivity_mm2_per_s": 0.52, "isochoric_heat_capacity_MJ_per_m3_K": 3.38, "heat_carriers": {"median_free_path_nm": 1.2, "median_speed_km_per_s": 2.3, "median_lifetime_ps": 0.77, "percent_of_heat_capacity_that_carries_half_the_heat": 5.1}, "frequency_below_which_heat_is_carried_cm-1": {"50%": 103, "90%": 422}, "percent_of_heat_by_frequency_cm-1": {"0 to 50": 20, "50 to 100": 28, "100 to 150": 12, "150 to 200": 8, "200 to 250": 5, "250 to 300": 4, "300 to 350": 4, "350 to 400": 6, "400 to 450": 6, "450 to 500": 3, "over 500": 4}, "percent_of_heat_by_branch": {"1": 16, "2": 25, "3": 11, "4": 3, "5": 3, "6": 2, "7 to 30": 40}, "modes_that_carry_the_most_heat": [{"branch": 2, "at": "q = (1/9, 0, 0)", "equivalent_wavevectors": 6, "frequency_cm-1": 30, "speed_km_per_s": 3.7, "lifetime_ps": 8.8, "percent_of_heat": 3.8}, {"branch": 2, "at": "q = (1/9, 0, 1/5)", "equivalent_wavevectors": 6, "frequency_cm-1": 33, "speed_km_per_s": 3.6, "lifetime_ps": 5.4, "percent_of_heat": 1.8}, {"branch": 1, "at": "q = (1/9, 0, 0)", "equivalent_wavevectors": 6, "frequency_cm-1": 25, "speed_km_per_s": 3.4, "lifetime_ps": 4.5, "percent_of_heat": 1.6}, {"branch": 3, "at": "q = (0, 0, 1/5)", "equivalent_wavevectors": 2, "frequency_cm-1": 34, "speed_km_per_s": 6.6, "lifetime_ps": 5.7, "percent_of_heat": 1.6}, {"branch": 3, "at": "q = (1/9, 0, 0)", "equivalent_wavevectors": 6, "frequency_cm-1": 47, "speed_km_per_s": 5.3, "lifetime_ps": 1.6, "percent_of_heat": 1.4}, {"branch": 3, "at": "q = (1/9, 0, 1/5)", "equivalent_wavevectors": 6, "frequency_cm-1": 59, "speed_km_per_s": 5.8, "lifetime_ps": 1.5, "percent_of_heat": 1.2}, {"branch": 2, "at": "q = (0, 1/9, 1/5)", "equivalent_wavevectors": 6, "frequency_cm-1": 32, "speed_km_per_s": 3.5, "lifetime_ps": 4.0, "percent_of_heat": 1.2}, {"branch": 1, "at": "q = (1/9, 0, 1/5)", "equivalent_wavevectors": 6, "frequency_cm-1": 32, "speed_km_per_s": 3.5, "lifetime_ps": 3.8, "percent_of_heat": 1.1}], "heat_capacity_weighted_anharmonic_linewidth_percent_of_frequency": 5.9, "cubic_forces_at_classical_thermal_displacements_percent_of_harmonic": 19, "four_phonon_percent_of_heat_carrying_phonons_scattering": 23, "tunnelling_percent_of_conductivity": 32}, "structure": {"cell": {"a": 5.476, "c": 13.177}, "sites": [["La", "6c", 0, 0, 0.2508], ["Mg", "3a", 0, 0, 0], ["Ni", "3b", 0, 0, 0.5], ["O", "18f", 0.0152, 0.4569, 0.2475]], "relaxed_in": "r²SCAN+U (U = 2.4 eV on Ni)", "starting_structure": "a calculated one from the Materials Project"}, "ground_state": {"method": "r²SCAN+U", "program": "dft", "energy_above_hull_meV_per_atom": 0, "magnetic_order": "none"}, "notes_on_the_results": {"notes": ["The conductivity would be 24% higher without four-phonon scattering, and 1% lower in the relaxation-time approximation.", "Our own correction for the longest sound waves, which phono3py's mesh samples poorly, gives 5% of the conductivity.", "The grains' walls are taken to scatter every phonon. The conductivity in grains includes 0.57 W/(m K) of tunnelling, which was calculated again with the walls' scattering added to the modes' widths. The values by axis within one grain include tunnelling.", "Tunnelling isn't calculated again for the mean values without four-phonon scattering and with one isotope of each element, but is held at 0.57 W/(m K).", "By the fitted force constants, the lowest optical mode at Γ is 65 cm⁻¹, with 88% of its kinetic energy on O and 12% on La; and the lowest mode of the waves that double the cell, at q = (0, 1/2, 1), is 71 cm⁻¹, with 74% of its kinetic energy on La and 26% on O. A mode can be low because its atoms are heavy, so these shares needn't show which atom is held most loosely.", "At 600 K its phonons are strongly damped. Heat then also shifts their frequencies, which is left out, and can change the value by a third or more.", "A separate calculation of its harmonic spectrum, by frozen waves, found no imaginary mode at its own wavevectors."]}, "run_times": {"this_property": ["Drawing of randomly displaced supercells: 3 s on 4 vCPUs (AMD EPYC).", "r²SCAN+U single point, 88 runs: from 18 s (40 atoms, 9 k-points) to 39 s (50 atoms, 9 k-points) on 4 vCPUs (AMD EPYC), summing to 39 min.", "r²SCAN+U single point, 58 runs: from 9 s (50 atoms, 12 k-points) to 27 s (50 atoms, 25 k-points) on 16 vCPUs (AMD EPYC), summing to 14 min.", "r²SCAN+U DFPT permittivity and Born charges with their ground state (10 atoms, 5×5×5 k-mesh, 6×6×6 k-mesh for the field's response in a reduced basis, 10×10×10 k-mesh for the sum of the electric susceptibility): 1.8 min on 16 vCPUs (AMD EPYC).", "phono3py and FourPhonon, phonon Boltzmann transport with three-phonon scattering and randomly sampled four-phonon processes, after a fit of force constants to given forces (10 atoms, 1,215 three-phonon q-points): 5.2 min on 16 vCPUs (AMD EPYC).", "Together these used 8.1 vCPU-hours."]}}